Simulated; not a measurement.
{"formula": "TaMnCoRu", "space_group": "F-43m", "property": "magnetocrystalline anisotropy and orbital moments", "method": {"name": "r²SCAN with spin–orbit coupling, by second variation with a local stand-in for r²SCAN's exchange–correlation kernel in the spins' response", "program": "dft", "known_error": "We haven't tested its orbital moments against measurements."}, "notes": ["Orbital moments are means over a site's atoms, within atomic spheres, in second variation, and positive where parallel to the atom's spin.", "The finest k-mesh has 729 points, with 44 empty bands and a smearing of 0.1 eV.", "The remaining notes are on the crystal's structure and ground state.", "r²SCAN puts the magnetic metals Cr, Fe and Co too low in energy beside many of their compounds, so one that has been made can seem unstable, most of all where that element is among its competing phases.", "r²SCAN can give a metal moments that are too large, or that the real one lacks, and can choose the wrong order."], "structure": {"cell": {"a": 6.082}, "sites": [["Ta", "4a", 0, 0, 0], ["Mn", "4b", 0.5, 0.5, 0.5], ["Co", "4c", 0.25, 0.25, 0.25], ["Ru", "4d", 0.75, 0.75, 0.75]], "relaxed_in": "r²SCAN", "starting_structure": "a calculated one from the Alexandria database"}, "values": {"anisotropy_constant_MJ_per_m3": null, "spin_magnetisation_T": 1.04, "orbital_moments_μB": {"spins along a": {"Ta": 0.005, "Mn": 0.016, "Co": 0.056, "Ru": -0.004}}}, "ground_state": {"method": "r²SCAN", "program": "dft", "energy_above_hull_meV_per_atom": 28, "magnetic_order": "ferromagnetic"}, "notes_on_the_results": {"notes": ["Spin–orbit coupling is added to the collinear state by second variation. In r²SCAN the spin moments within atomic spheres are Ta −0.16, Mn 3.71, Co 1.34, Ru 0.36 μB.", "The crystal and its order are cubic, so to second order in the coupling no direction is favoured. The fourth-order constant that is left isn't calculated. In a metal it is usually some hundredths of a MJ/m³, but can be much more where an atom has a large orbital moment."]}, "run_times": {"this_property": ["r²SCAN single point with force-theorem magnetic anisotropy (4 atoms, 9×9×9 k-mesh, spin-polarised): 34 s on 4 vCPUs (Intel Xeon)."]}}